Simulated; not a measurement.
{"formula": "Ac2Sn2O7", "space_group": "Fd-3m", "property": "refractive index and optical absorption", "method": {"name": "r²SCAN by independent particles, moved to HSE06's gap, without excitons, local fields, phonons or spin–orbit coupling", "program": "dft", "known_error": "In our tests on 54 crystals with direct gaps over 1.2 eV, it missed the refractive index measured below the gap by 3% on average, while Abbe numbers were about a quarter too high, and absorption near the edge was often only half the measured."}, "notes": ["The onsets share the error of HSE06's gap. In our tests on 31 oxides and halides of Zn, Cd, Ga, In, Ge, Sn or Sb, HSE06's gap was nearly always narrower than the measured one, by 0.55 eV on average.", "The remaining notes are on the crystal's structure and ground state.", "The gap in r²SCAN is typically 20 to 30% too narrow, by our tests.", "With spin–orbit coupling a gap in r²SCAN is usually too narrow, so it needn't be nearer the real one than the gap without."], "caution": "Some of these results are doubtful; see the notes after them.", "values": {"refractive_index_at_long_wavelengths": 1.97, "electronic_permittivity": 3.89, "refractive_index_at_589_nm": 2.01, "abbe_number": 36, "onset_of_direct_absorption_at_1_per_μm_eV": 4.12, "onset_above_band_gap_eV": 0.22, "onset_of_direct_absorption_at_10_per_μm_eV": 5.09, "direct_absorption_at_589_nm_per_μm": 0, "efficiency_of_an_ideal_solar_cell_0.5_μm_thick_by_direct_absorption_percent": 0.0}, "structure": {"origin_choice": 2, "cell": {"a": 10.928}, "sites": [["Ac", "16c", 0, 0, 0], ["Sn", "16d", 0.5, 0.5, 0.5], ["O", "8a", 0.125, 0.125, 0.125], ["O", "48f", 0.4239, 0.125, 0.125]], "relaxed_in": "r²SCAN", "starting_structure": "a calculated one from the Alexandria database"}, "ground_state": {"method": "r²SCAN", "program": "dft", "energy_above_hull_meV_per_atom": 0, "magnetic_order": "none"}, "notes_on_the_results": {"notes": ["Every transition is moved up by 0.84 eV, which makes the least direct gap 3.91 eV, as in HSE06. That is also its band gap.", "The transition across r²SCAN's least direct gap, at Γ, is forbidden or nearly so: its Kane energy 2|p|²/m is under 0.01 eV. The first transition at that point whose mean Kane energy is 1 eV or more lies 0.19 eV higher.", "Up to 11 eV, the mean ε₂, smoothed by 0.1 eV, has peaks of 1.8 at 6.2 eV, 5.4 at 8.7 eV and 5.2 at 10.8 eV.", "Spin–orbit coupling, which is left out, narrows the least direct gap by 0.14 eV, and may move the onsets by as much."]}, "run_times": {"this_property": ["HSE06 single point with band energies (22 atoms, 16 k-points, bands at 2 k-points): 23 s on 32 vCPUs (Intel Xeon).", "r²SCAN single point with independent-particle optics, 2 runs (22 atoms, 4×4×4 k-mesh): 47 s (1 k-point for the optics, 84 empty bands) and 7.5 min (117 empty bands, k·p interpolation between the k-points) on 4 vCPUs (Intel Xeon).", "Together these used 46 vCPU-minutes."]}}